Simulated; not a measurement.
{"formula": "GaP", "space_group": "F-43m", "property": "the electronic and static permittivities, Born charges and optical vibrations at Γ", "method": {"name": "the dielectric response, starting from the crystal as relaxed in r²SCAN+D3", "program": "our DFT code", "run_in": "r²SCAN+D3", "as_run": ["Our DFT code calculated the response to a field and the vibrations at Γ by perturbation theory in r²SCAN+D3, for the relaxed crystal. The k-mesh may be coarse for the vibrations. It wasn't refined further, since a small error in their forces would change the static permittivity by under 4%."], "by_quantity": ["birefringence: r²SCAN+D3, of the electrons alone, at long wavelengths; in size", "refractive index: r²SCAN+D3, of the electrons alone, at long wavelengths"], "in_general": "Perturbation theory gives the electronic permittivity and, except in most magnets, the Born charges. Where it can't take the ground state's functional, another stands in. Harmonic vibrations give the ions' part. Against measurements, r²SCAN's electronic permittivity was typically 5% off (HSE06's 2%), at worst 31% high or 66% low, and the top frequency 3%. Across 120 crystals, r²SCAN's static permittivity was typically 4% off below 20, and 21% above. Our DFT code gives the electrons' response and force constants. A repeat uses VASP. Our own scripts take slopes where runs give only forces or Berry phases, impose symmetry and sum rules, find the modes, and apply Gonze and Lee's formulas."}, "caution": "Some of these results are doubtful; see the notes after them.", "values": {"electronic_permittivity": 9.3, "static_permittivity": 11.2, "refractive_index": 3.049, "birefringence": 0, "lowest_optical_vibration_at_Γ_in_cm⁻¹": 366, "highest_vibration_at_Γ_without_the_longitudinal_shift_in_cm⁻¹": 366, "highest_vibration_at_Γ_with_the_longitudinal_shift_in_cm⁻¹": 402}, "structure": {"cell": {"a": 5.428}, "sites": [["Ga", "4a", 0, 0, 0], ["P", "4c", 0.25, 0.25, 0.25]], "relaxed_in": "r²SCAN+D3", "starting_structure": "a measured one from the Crystallography Open Database"}, "notes_on_the_results": {"notes": ["Our DFT code calculated the response to a field and the vibrations at Γ by perturbation theory in r²SCAN+D3, for the relaxed crystal. The k-mesh may be coarse for the vibrations. It wasn't refined further, since a small error in their forces would change the static permittivity by under 4%.", "Electronic permittivity ε∞, with the ions held: 9.30. Well below the gap and above the vibrations, the mean gives a refractive index of 3.049.", "Born charges in e, as means over directions: Ga +2.13, P −2.13.", "Static permittivity, with the ions free and the cell held: 11.2. The ions' part comes from the vibration at 366 cm⁻¹, whose kinetic energy is 69% P and 31% Ga.", "Optical vibrations at Γ, without the longitudinal shift, in cm⁻¹: 366* (×3). Those marked * are infrared-active. With the field that a long polar wave brings, the highest frequency in any direction is 402 cm⁻¹."]}, "run_times": {"this_calculation": ["Our DFT code, r²SCAN+D3 DFPT Γ-point phonons, permittivity and Born charges with their ground state (2 atoms, 7×7×7 k-mesh, 8×8×8 k-mesh for the field's response in a reduced basis): 22 s on 4 vCPUs (Intel Xeon)."]}}